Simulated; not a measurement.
{"formula": "KFeBr3", "space_group": "Pnma", "property": "phonon spectrum", "method": {"name": "harmonic phonons by finite displacements in r²SCAN+U+rVV10", "program": "The DFT code for the forces and phonopy 4.13 for the interpolation, with our own scripts for the force constants and sums", "known_error": "In our tests of r²SCAN on magnetic insulators, mostly with a U, the highest optical frequency at Γ, without any longitudinal shift, was typically 1% from the measured one and at worst 35% (17 crystals), and the entropy, which lacks the spins' part, up to 22% too low (4)."}, "notes": ["The force constants are from frozen waves at 8 distinct wavevectors, on a superlattice that is at least 8 Å across.", "The LO–TO splitting is from Born charges and ε∞ found by perturbation theory with PBEsol+U, on the crystal as relaxed in PBEsol+U, with a U of 3.5 eV on Fe, so the longitudinal modes and the highest frequency are less sure than the rest.", "The optical frequencies at Γ are without the shift of the longitudinal modes.", "On a superlattice under 10 Å across the displacements may be off by 5% or more, since it has few of the long waves on which they rest.", "The sums over the modes are given whether or not the crystal survives to each temperature, and leave out anharmonicity, thermal expansion and the spins' part.", "An instability between the calculated wavevectors could be missed, as could a weak one to a uniform strain.", "The Debye temperature is that of a Debye spectrum with the same mean frequency, and can lie far from the usual one, which rests on the sound waves.", "The dispersion's lines are in the reciprocal axes of the conventional cell, and run from Γ up to the wave that doubles the primitive cell. A point with * is interpolated, which is least sure for the lowest branches, and can make a real mode imaginary. At ζ = 0 the longitudinal modes have their shift for that direction. On a superlattice under 10 Å across, a low mode with * can be off by half or more, as one was in our test of HfVGe.", "Wavevectors q are in the reciprocal axes of the conventional cell.", "The remaining notes are on the crystal's structure and ground state.", "In our tests on five chlorides and bromides, the gap in r²SCAN with a U was up to 1.5 eV too narrow.", "r²SCAN+U+rVV10 can choose the wrong magnetic order, or give one to a crystal that really has none."], "values": {"has_imaginary_modes": false, "highest_frequency_cm-1": 242, "optical_frequencies_at_gamma_cm-1": [33, 34, 40, 51, 52, 54, 58, 60, 65, 67, 67, 69, 80, 80, 81, 83, 85, 88, 89, 90, 91, 92, 94, 97, 102, 103, 104, 113, 114, 114, 114, 115, 118, 118, 120, 125, 125, 126, 129, 130, 131, 136, 136, 147, 147, 154, 156, 157, 160, 161, 168, 174, 175, 213, 215, 228, 239], "highest_longitudinal_frequency_at_gamma_cm-1": 242, "frequencies_at_zone_boundary_cm-1": {"q = (0, 0, 1/2)": [19, 19, 21, 21, 34, 34, 48, 48, 59, 59, 62, 62, 67, 67, 71, 71, 82, 82, 85, 85, 88, 88, 92, 92, 94, 94, 100, 100, 103, 103, 111, 111, 114, 114, 118, 118, 121, 121, 126, 126, 131, 131, 132, 132, 136, 136, 147, 147, 155, 155, 160, 160, 164, 164, 174, 174, 221, 221, 242, 242], "q = (1/2, 0, 0)": [27, 27, 35, 35, 37, 37, 48, 48, 51, 51, 62, 62, 66, 66, 78, 78, 78, 78, 79, 79, 90, 90, 90, 90, 95, 95, 95, 95, 109, 109, 109, 109, 110, 110, 120, 120, 121, 121, 129, 129, 130, 130, 136, 136, 141, 141, 143, 143, 154, 154, 158, 158, 166, 166, 189, 189, 214, 214, 233, 233], "q = (1/2, 0, 1/2)": [30, 30, 31, 31, 39, 39, 48, 48, 49, 49, 67, 67, 68, 68, 74, 74, 76, 76, 79, 79, 90, 90, 90, 90, 94, 94, 96, 96, 109, 109, 110, 110, 110, 110, 114, 114, 125, 125, 126, 126, 130, 130, 138, 138, 141, 141, 143, 143, 154, 154, 159, 159, 166, 166, 184, 184, 224, 224, 227, 227], "q = (0, 1/2, 0)": [61, 61, 65, 65, 68, 68, 70, 70, 76, 76, 77, 77, 80, 80, 87, 87, 89, 89, 96, 96, 96, 96, 97, 97, 99, 99, 103, 103, 104, 104, 108, 108, 111, 111, 117, 117, 121, 121, 126, 126, 136, 136, 136, 136, 142, 142, 144, 144, 153, 153, 154, 154, 170, 170, 171, 171, 212, 212, 213, 213], "q = (0, 1/2, 1/2)": [62, 62, 63, 63, 69, 69, 70, 70, 77, 77, 78, 78, 80, 80, 83, 83, 93, 93, 95, 95, 96, 96, 98, 98, 99, 99, 99, 99, 105, 105, 109, 109, 112, 112, 117, 117, 122, 122, 125, 125, 134, 134, 138, 138, 142, 142, 143, 143, 152, 152, 154, 154, 169, 169, 172, 172, 212, 212, 214, 214], "q = (1/2, 1/2, 1/2)": [64, 64, 64, 64, 69, 69, 69, 69, 76, 76, 76, 76, 84, 84, 84, 84, 88, 88, 88, 88, 94, 94, 94, 94, 100, 100, 100, 100, 108, 108, 108, 108, 116, 116, 116, 116, 127, 127, 127, 127, 137, 137, 137, 137, 141, 141, 141, 141, 153, 153, 153, 153, 169, 169, 169, 169, 214, 214, 214, 214], "q = (1/2, 1/2, 0)": [64, 64, 64, 64, 70, 70, 70, 70, 74, 74, 74, 74, 83, 83, 83, 83, 88, 88, 88, 88, 95, 95, 95, 95, 101, 101, 101, 101, 109, 109, 109, 109, 116, 116, 116, 116, 127, 127, 127, 127, 136, 136, 136, 136, 141, 141, 141, 141, 153, 153, 153, 153, 169, 169, 169, 169, 214, 214, 214, 214]}, "dispersion_cm-1": {"(ζ, 0, 0)": {"ζ = 0": [0, 0, 0, 32, 34, 40, 52, 52, 54, 58, 63, 65, 67, 67, 69, 80, 80, 81, 83, 85, 88, 89, 90, 91, 91, 94, 97, 102, 103, 104, 113, 114, 114, 115, 115, 118, 120, 125, 125, 126, 126, 129, 130, 136, 136, 137, 147, 147, 154, 156, 157, 161, 168, 174, 175, 188, 213, 215, 228, 242], "ζ = 1/4*": [16, 20, 25, 34, 35, 38, 46, 50, 56, 57, 62, 63, 69, 70, 73, 75, 75, 77, 82, 84, 88, 90, 90, 91, 91, 96, 96, 101, 104, 106, 112, 112, 113, 113, 114, 117, 123, 124, 124, 127, 129, 133, 134, 135, 138, 138, 145, 146, 154, 156, 157, 159, 163, 172, 183, 189, 214, 215, 229, 239], "ζ = 1/2": [27, 27, 35, 35, 37, 37, 48, 48, 51, 51, 62, 62, 66, 66, 78, 78, 78, 78, 79, 79, 90, 90, 90, 90, 95, 95, 95, 95, 109, 109, 109, 109, 110, 110, 120, 120, 121, 121, 129, 129, 130, 130, 136, 136, 141, 141, 143, 143, 154, 154, 158, 158, 166, 166, 189, 189, 214, 214, 233, 233]}, "(0, ζ, 0)": {"ζ = 0": [0, 0, 0, 32, 34, 40, 51, 52, 54, 58, 60, 65, 67, 67, 69, 80, 80, 81, 83, 85, 88, 89, 90, 91, 93, 94, 97, 102, 103, 104, 113, 114, 114, 115, 117, 118, 118, 120, 125, 125, 126, 129, 130, 131, 136, 147, 147, 154, 156, 157, 160, 161, 168, 174, 175, 188, 213, 215, 228, 239], "ζ = 1/4*": [42, 45, 47, 52, 53, 55, 63, 63, 68, 68, 69, 72, 72, 72, 76, 77, 84, 84, 86, 89, 91, 95, 96, 98, 104, 104, 105, 109, 110, 110, 113, 114, 114, 116, 118, 119, 121, 123, 124, 124, 127, 130, 132, 138, 141, 144, 150, 152, 152, 152, 153, 153, 160, 163, 169, 184, 211, 213, 220, 222], "ζ = 1/2": [61, 61, 65, 65, 68, 68, 70, 70, 76, 76, 77, 77, 80, 80, 87, 87, 89, 89, 96, 96, 96, 96, 97, 97, 99, 99, 103, 103, 104, 104, 108, 108, 111, 111, 117, 117, 121, 121, 126, 126, 136, 136, 136, 136, 142, 142, 144, 144, 153, 153, 154, 154, 170, 170, 171, 171, 212, 212, 213, 213]}, "(0, 0, ζ)": {"ζ = 0": [0, 0, 0, 33, 34, 40, 51, 52, 54, 58, 60, 65, 67, 68, 69, 80, 80, 81, 83, 85, 88, 89, 90, 91, 91, 94, 97, 102, 103, 104, 113, 114, 114, 114, 115, 118, 118, 124, 125, 126, 129, 130, 131, 136, 136, 139, 147, 147, 154, 156, 157, 160, 161, 169, 174, 175, 215, 228, 239, 241], "ζ = 1/4*": [10, 11, 18, 28, 30, 44, 46, 51, 57, 58, 59, 65, 66, 68, 69, 75, 81, 82, 85, 85, 88, 90, 90, 90, 93, 94, 97, 103, 103, 103, 112, 113, 114, 114, 116, 119, 119, 123, 126, 127, 129, 130, 132, 136, 136, 137, 147, 147, 154, 156, 158, 160, 161, 167, 174, 175, 217, 226, 240, 242], "ζ = 1/2": [19, 19, 21, 21, 34, 34, 48, 48, 59, 59, 62, 62, 67, 67, 71, 71, 82, 82, 85, 85, 88, 88, 92, 92, 94, 94, 100, 100, 103, 103, 111, 111, 114, 114, 118, 118, 121, 121, 126, 126, 131, 131, 132, 132, 136, 136, 147, 147, 155, 155, 160, 160, 164, 164, 174, 174, 221, 221, 242, 242]}}, "density_of_states": {"bin_width_cm-1": 20, "percent_of_modes": [0, 3, 7, 15, 17, 17, 15, 12, 6, 1, 5, 2, 0]}, "mean_frequency_cm-1": 113, "mean_frequency_by_element_cm-1": {"K": 107, "Fe": 145, "Br": 104}, "debye_temperature_of_the_mean_frequency_K": 217, "widest_gap_cm-1": 21, "branch_groups": [{"branches": 56, "range_cm-1": [0, 190], "kinetic_energy_percent": {"Br": 62, "K": 21, "Fe": 16}}, {"branches": 4, "range_cm-1": [211, 242], "kinetic_energy_percent": {"Fe": 71, "Br": 28}}], "zero_point_energy_meV_per_atom": 21.0, "vibrational_free_energy_meV_per_atom": {"50 K": 20, "100 K": 14, "200 K": -14, "298 K": -52, "600 K": -215, "1000 K": -492}, "vibrational_entropy_J_per_K_mol_atoms": {"50 K": 6.6, "100 K": 17.8, "200 K": 33.0, "298 K": 42.6, "600 K": 59.8, "1000 K": 72.4}, "isochoric_heat_capacity_J_per_K_mol_atoms": {"50 K": 11.9, "100 K": 19.8, "200 K": 23.4, "298 K": 24.2, "600 K": 24.8, "1000 K": 24.9}, "isochoric_specific_heat_at_298_K_J_per_g_K": 0.362, "mean_on_site_force_constant_N_per_m": {"K": 28, "Fe": 80, "Br": 59}, "rms_displacement_along_one_axis_at_298_K_Å": {"K": 0.155, "Fe": 0.125, "Br": 0.128}, "rms_displacement_along_one_axis_at_0_K_Å": {"K": 0.067, "Fe": 0.052, "Br": 0.049}, "rms_displacement_by_axis_at_298_K_Å": {"K": {"a": 0.17, "b": 0.142, "c": 0.151}, "Fe": {"a": 0.13, "b": 0.117, "c": 0.126}, "Br": {"a": 0.132, "b": 0.125, "c": 0.126}}}, "structure": {"cell": {"a": 9.162, "b": 4.026, "c": 14.761}, "sites": [["K", "4c", 0.0624, 0.25, 0.1727], ["Fe", "4c", 0.3367, 0.25, 0.9472], ["Br", "4c", 0.222, 0.25, 0.792], ["Br", "4c", 0.3277, 0.25, 0.5071], ["Br", "4c", 0.4765, 0.25, 0.102]], "relaxed_in": "r²SCAN+U+rVV10 (U = 2.5 eV on Fe)", "starting_structure": "a calculated one from the Materials Project"}, "ground_state": {"method": "r²SCAN+U+rVV10", "program": "dft", "energy_above_hull_meV_per_atom": 0, "magnetic_order": "antiferromagnetic"}, "notes_on_the_results": {"notes": ["The zone's boundary is listed only where a wave doubles the cell. The softest mode there has 72% of its kinetic energy on Br, 17% on Fe and 11% on K, and moves the atoms mostly along a.", "The forces are those of its calculated antiferromagnetic order at 0 K."]}, "run_times": {"this_property": ["r²SCAN+U+rVV10 single point, 83 runs (spin-polarised): from 30 s (20 atoms, 48 k-points) to 3.0 min (40 atoms, 24 k-points) on 16 vCPUs, summing to 2.4 h.", "PBEsol+U single point, 4 runs (20 atoms, spin-polarised): from 9 s (12 k-points, light settings) to 34 s (20 k-points) on 4 vCPUs (AMD EPYC), summing to 88 s.", "PBEsol+U single point (20 atoms, 72 k-points, spin-polarised): 18 s on 16 vCPUs (AMD EPYC).", "PBEsol+U search for the lowest filling of the orbitals, 2 runs (20 atoms, 6 k-points, spin-polarised, light settings): 14 to 71 s each on 4 vCPUs (AMD EPYC).", "PBEsol+U relaxation (20 atoms, 20 k-points, spin-polarised, 5 steps): 16 s on 16 vCPUs (AMD EPYC).", "PBEsol+U single point with band energies, 4 runs (20 atoms, 72 k-points, spin-polarised): from 19 s (bands at 10 k-points) to 33 s (bands at 50 k-points) on 16 vCPUs (AMD EPYC), summing to 1.7 min.", "PBEsol+U DFPT permittivity and Born charges with their ground state (20 atoms, 36 k-points, 192-point k-mesh for the field's response in a reduced basis, spin-polarised): 7.1 min on 16 vCPUs (AMD EPYC).", "phonopy, phonon spectrum and thermal properties from given force constants (20 atoms): 6 s on 4 vCPUs (Intel Xeon).", "phonopy, phonon density of states from given force constants (20 atoms): 2 s on 4 vCPUs (Intel Xeon).", "phonopy, phonon dispersion from given force constants (20 atoms): 2 s on 4 vCPUs (Intel Xeon).", "Together these used 42 vCPU-hours."]}}